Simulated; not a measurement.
{"formula": "TiPtBi", "space_group": "R-3m", "property": "electric field gradients and quadrupole couplings", "method": {"name": "r²SCAN+rVV10", "program": "dft", "known_error": "These runs use's own PAW data, which differ from the ground state's."}, "notes": ["Spin–orbit coupling is left out, which can move the gradients at and beside Pt and Bi. In our tests it moved some heavy elements' by next to nothing, and Bi's in Bi₂Se₃ by over half.", "We haven't compared a gradient at Pt with measurement, so the known error doesn't cover it."], "caution": "Some of these results are doubtful; see the notes after them.", "values": {"sites": {"Ti": {"Vzz_1e21_V_per_m2": 3.64, "asymmetry": 0.0, "isotope": "49Ti", "quadrupole_coupling_size_MHz": 21.7, "highest_NQR_line_MHz": 4.66}, "Pt": {"Vzz_1e21_V_per_m2": 32.4, "asymmetry": 0.0}, "Bi": {"Vzz_1e21_V_per_m2": 11.6, "asymmetry": 0.0, "Vzz_axis": "along c", "isotope": "209Bi", "quadrupole_coupling_size_MHz": 119, "highest_NQR_line_MHz": 19.8}}}, "structure": {"cell": {"a": 4.428, "c": 24.624}, "sites": [["Ti", "6c", 0, 0, 0.1279], ["Pt", "6c", 0, 0, 0.2273], ["Bi", "6c", 0, 0, 0.3883]], "relaxed_in": "r²SCAN+rVV10", "starting_structure": "a calculated one from the Alexandria database"}, "ground_state": {"method": "r²SCAN+rVV10", "program": "dft", "energy_above_hull_meV_per_atom": 83, "magnetic_order": "none"}, "notes_on_the_results": {"notes": ["The gradients are for atoms at rest. Vzz is the tensor's principal value of largest size. A coupling is the size of eQVzz/h, for the isotope's tabulated quadrupole moment Q (Stone, IAEA, INDC(NDS)-0833, 2021, and for Bi arXiv:2503.19488).", "By Löwdin's projections in the DFT code, Bi's p orbital along the axis of Vzz holds 1.15 electrons, and the two across it 1.20 each on average. These counts move charge from anions to cations, so they compare only between sites with like neighbours, and to about 0.03 electron. In our tests an imbalance of under 0.2 electron followed the gradient poorly.", "The gradient at Pt is what is left of large parts that cancel.", "At Ti and Pt, a coarser mesh of k-points may change the gradient by up to a quarter, or by 0.04 × 10²¹ V/m² where it is small."]}, "run_times": {"this_property": ["r²SCAN+rVV10 single point with electric field gradients (6 atoms, 3,200 k-points): 2.2 min on 4 vCPUs (Intel Xeon).", "r²SCAN+rVV10 single point with electric field gradients on a coarser k-mesh as a check (6 atoms, 1,350 k-points): 56 s on 4 vCPUs (Intel Xeon).", "r²SCAN+rVV10 single point (6 atoms, 722 k-points): 40 s on 4 vCPUs (Intel Xeon).", "Together these used 15 vCPU-minutes."]}}